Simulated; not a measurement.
{"step": "N2* → 2 N*", "face": "Ni₂Al₃(10-11)", "about": "Part of a network of reactions for the thermal atomic layer deposition of Ni2Al3 on itself. The slab was cut from the crystal at rev-vdW-DF2's lattice (a = 4.023, c = 4.895 Å), and is 8.5 Å thick, with its lowest 56% of atoms held and Al outermost. In rev-vdW-DF2 it had the lowest surface energy of 27 endings of 9 low-index faces that aren't polar, each in its smallest cell, at chemical potentials midway between those of the film's equilibria with its two neighbouring solids. In rev-vdW-DF2's tests of this slab with Cl, CO and an adatom, a finer k-mesh than the energies' moved an energy of adsorption by up to 0.01 eV (0.9%), a wider cell (where the site was the same) by 0.01 eV (0.9%), and more held layers by 0.04 eV (2.9%), where the percentages are of those energies' mean size.", "method": "Plane-wave PAW DFT in our DFT code. rev-vdW-DF2 made the structures and vibrations, from starts that learned potentials proposed, and r²SCAN+rVV10, optB88-vdW and RPBE are single points on those structures. optB88-vdW is close kin to rev-vdW-DF2, so their agreement shows little, and RPBE has no dispersion, so it binds large fragments too weakly. A star marks what is adsorbed. Each fragment is alone in its cell on a clean face, where a film that grows is crowded and rough. Energies are electronic, with no zero-point energy unless they say so. The slab is Al60Ni30, with its lowest 50 atoms held, in a cell of 1.21 nm² by 22.5 Å, with a dipole correction. Its k-mesh is 2×2 shifted for structures and 3×3 for energies, which are extrapolated from a Gaussian smearing of 0.2 eV. Each energy had a search for lower electronic states. rev-vdW-DF2's also tested for a magnet, and the other methods have spin only where it found one. Wavenumbers are with the slab held still, so by the reduced mass the stretch of a bond to one of its atoms is too low, by up to about half where that atom is much the lighter. Reactants and products are each at their lowest found, and apart, from runs that aren't among those timed here. Free molecules and solids were relaxed in rev-vdW-DF2 too, in cells and meshes of their own, and each method has one cutoff for them and the slab. Atoms count as bonded within 1.22 times the sum of their covalent radii plus 0.1 Å, and hollows of different stacking aren't told apart.", "search": "The learned potential PET-MAD began 18 scans and 40 guesses with the bonds half made, and refined the lowest, which it also tried at 24 other places. Another learned potential climbed from 32 copies of the lowest tops. DFT tried 1 of the lowest paths, and a lower one may exist. Moves between sites and conformers are taken to be faster than the step. One calculator jumped between all these structures, which is the likely cause of any warning on its trajectory's energy.", "known_errors": ["Against 15 barriers of small molecules on Ru, Rh, Ir and NiAl, derived from measurements (three are those of functionals that match molecular beams, one of them RPBE), the mean absolute error was 0.41 eV (46% of the mean size) in rev-vdW-DF2, 0.50 (55%) in r²SCAN+rVV10, 0.35 (39%) in optB88-vdW and 0.16 (18%) in RPBE. On average rev-vdW-DF2 put the 7 from the gas 0.56 eV (77%) too low, the 5 splittings on the surface 0.29 eV (31%) too low and the 3 recombinations 0.28 eV (22%) too high. In rev-vdW-DF2, 29 differences between them of over 0.2 eV (0.87 on average) were 58% off, and 86% had the right sign. So rev-vdW-DF2 missed our pass mark (0.2 eV and 25%, with differences under 50% off and 85% right in sign). RPBE met it. Trends between faces are barely tested. No measured case had a halogen, a precursor or a large ligand, or was on Mo or a silicide.", "A random 162 steps were searched again on PET-MAD alone, about three times as hard and from another seed. In rev-vdW-DF2 its top was over 0.1 eV lower (about 14% of a typical barrier) in 24, and that much higher in 11. Only 10 of the lower ones were converged saddles that lead to the products, and those were at most 0.5 eV lower.", "As a test of the program alone, VASP made r²SCAN+rVV10 single points on the same structures for 1099 steps of smaller fragments without spin. Its barriers differed from our DFT code's by a mean 0.004 eV (0.6% of their mean size), and by at most 0.03."], "outcome": "The top is a saddle that was converged on DFT's forces, with a negative curvature along its mode. DFT relaxations from its two sides gave the structures before and after it. Those could stop at 0.05 eV/Å, so either may be a shelf and no true minimum.", "top_above_the_reactants_eV": {"rev-vdW-DF2": 1.11, "r²SCAN+rVV10": 1.14, "optB88-vdW": 1.05, "RPBE": 1.08, "range": "0.09 eV, 8% of their mean size (0.09 eV without RPBE)"}, "top_above_the_free_molecule_eV": {"rev-vdW-DF2": -0.13, "r²SCAN+rVV10": -0.21, "optB88-vdW": -0.3, "RPBE": 0.67, "range": "0.97 eV, 296% of their mean size (0.17 eV without RPBE)", "signs": "differ, but only by RPBE's"}, "reaction_energy_eV": {"rev-vdW-DF2": -2.98, "r²SCAN+rVV10": -3.42, "optB88-vdW": -3.03, "RPBE": -2.92, "range": "0.50 eV, 16% of their mean size (0.44 eV without RPBE)", "signs": "agree"}, "rates": {"about": "By transition-state theory, at kT/h over the highest in free energy of the top and the two sides, with no tunnelling, diffusion or count of equivalent paths. Where two fragments meet, a constant is per site, and is to be multiplied by both coverages. The adsorbate's atoms vibrate harmonically on a rigid slab, with imaginary modes and those under 50 cm⁻¹ raised to that, which understates the entropy of what is loosely bound.", "°C": [200, 300, 400], "forward": {"rev-vdW-DF2_zero_point_change_to_the_top_eV": -0.05, "rev-vdW-DF2_prefactor_over_the_top_at_300_°C_per_s": "8.2e+12", "log10_rate_constant_per_s": {"rev-vdW-DF2": [1.5, 3.5, 5.0], "r²SCAN+rVV10": [1.2, 3.3, 4.7], "optB88-vdW": [2.1, 4.1, 5.4], "RPBE": [1.8, 3.8, 5.2], "range": [0.9, 0.8, 0.7], "range_without_RPBE": [0.9, 0.8, 0.7]}}, "backward": {"rev-vdW-DF2_zero_point_change_to_the_top_eV": -0.02, "rev-vdW-DF2_prefactor_over_the_top_at_300_°C_per_s": "7.9e+12", "log10_rate_constant_per_s": {"rev-vdW-DF2": [-30.5, -22.9, -17.5], "r²SCAN+rVV10": [-35.5, -27.0, -21.1], "optB88-vdW": [-30.4, -22.8, -17.5], "RPBE": [-29.5, -22.1, -16.9], "range": [6.0, 4.9, 4.2], "range_without_RPBE": [5.1, 4.2, 3.6]}}, "from_the_gas": {"about": "Of an ideal gas that is trapped at every collision, and then either leaves or takes this step, on 15 sites a nm².", "collisions_per_site_and_s_at_10_Pa": [15000.0, 14000.0, 13000.0], "log10_chance_per_collision": {"rev-vdW-DF2": [-2.4, -2.6, -2.7], "r²SCAN+rVV10": [-1.6, -1.9, -2.1], "optB88-vdW": [-0.7, -1.2, -1.5], "RPBE": [-11.0, -9.7, -8.7], "range": [10.3, 8.5, 7.2], "range_without_RPBE": [1.7, 1.4, 1.2]}}}, "in_rev-vdW-DF2": {"apart": {"N2*": "N to 2 Al (×2)", "N*": "N to 4 Al"}, "along_the_path": {"before": {"eV_against_the_top_on_the_structures_mesh": -1.13, "parting_N1–N2_Å": 1.41, "bonded": "N to 2 Al (×2)"}, "top": {"eV_against_the_top_on_the_structures_mesh": 0.0, "parting_N1–N2_Å": 2.03, "bonded": "N to 2 Al; N to 3 Al"}, "after": {"eV_against_the_top_on_the_structures_mesh": -2.96, "parting_N1–N2_Å": 2.87, "bonded": "N to 4 Al and 1 Ni; N to 4 Al"}}, "at_the_top": {"bonds_to_the_slab_Å": {"N1–Al(s)": [1.82, 1.84], "N2–Al(s)": [1.83, 1.87, 2.01]}, "bader_charge_e": -3.4, "bader_charges_e": {"N1": -1.46, "N2": -1.94}, "work_function_eV": {"clean": 3.87, "with_it": 4.27}, "largest_move_of_a_slab_atom_Å": 0.27, "wavenumbers_cm-1": "409i 281 442 500 597 625", "structure_Å": "N1 0.00 0.00 1.19; N2 0.77 -1.83 0.74; Al(s) -1.42 -0.35 0.08; Al(s) 1.41 -0.05 0.04; Al(s) 2.32 -2.59 0.03; Al(s) -0.39 -3.01 -0.05"}}, "notes": ["No barrier was sought between the gas and its adsorbed state."], "run_times": ["a search for a fragment's poses with the learned potential PET-MAD (92 atoms): 201 s on 16 vCPUs (AMD EPYC).", "a search for a step's saddles with the learned potential PET-MAD (92 atoms): 1,533 s on 16 vCPUs (AMD EPYC).", "rev-vdW-DF2 search for a saddle and its ends in our DFT code, with the learned potential PET-MAD choosing the steps (92 atoms): 390 s on 16 vCPUs (Intel Xeon).", "rev-vdW-DF2 relaxation of a slab in our DFT code (90 atoms): 31 s on 16 vCPUs (AMD EPYC).", "rev-vdW-DF2 single point on a slab in our DFT code, with a search for lower electronic states, 3 runs (90 to 92 atoms): 27 to 201 s each on 16 vCPUs (AMD EPYC, Intel Xeon).", "r²SCAN+rVV10 single point on a slab in our DFT code, with a search for lower electronic states, 2 runs (90 to 92 atoms): 92 to 115 s each on 16 vCPUs (AMD EPYC).", "optB88-vdW single point on a slab in our DFT code, with a search for lower electronic states, 2 runs (90 to 92 atoms): 26 to 38 s each on 16 vCPUs (AMD EPYC).", "RPBE single point on a slab in our DFT code, with a search for lower electronic states, 2 runs (90 to 92 atoms): 39 to 42 s each on 16 vCPUs (AMD EPYC, Intel Xeon).", "searches for saddles and their ends with a learned potential, and not DFT (92 atoms): 27 s on one shared H100.", "rev-vdW-DF2 force constants of an adsorbate by finite differences in our DFT code (92 atoms): 187 s on 16 vCPUs (Intel Xeon)."]}